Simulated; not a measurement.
{"material": "amorphous La₂O₃", "defect": "V in place of La", "method": "These results are calculated by density functional theory, in the hybrid HSE06 unless a key names another functional. The film is modelled by 6 periodic cells, with no surface, which were chosen from 9 for a low energy and a wide gap. First the learned potential PET-MAD-S 1.6 quenched them from the melt at about 400 K/ps, with springs to keep hot anions from pairing. r²SCAN then aged each by keeping whichever of over 100 local disturbances lowered it, and r²SCAN+rVV10 relaxed it to zero stress. Plain r²SCAN then relaxed its atoms once more. Each site is a random La atom of a cell. The film only relaxes about the defect, and isn't melted or annealed with it, so an impurity that was there during growth may be bonded otherwise. Our plane-wave PAW DFT code relaxed each charge at fixed volume and spin, first in r²SCAN (500 eV) from distorted starts and from the neighbouring charges' structures, and then in HSE06 (450 eV) from the best of those, at Γ. Spin–orbit coupling and zero-point motion are left out. Charged cells have Kumagai and Oba's correction, and vertical levels that of Gake et al., both in our own code, with the film's dielectric constants from perturbation theory in r²SCAN, at Γ in one to three of its cells.", "known_error": "In our tests, mostly on vacancies, H and main-group guests in oxides and nitrides, a site's thermodynamic level in HSE06 moved by 0.05 eV in VASP at the same structures (root mean square), by 0.2 in a cell four times as large, and by 0.2 with 60% more starts, which moved a mean of six sites by 0.1. Most hardly moved, and a few by 1 eV or more. Those starts moved HSE06's vertical levels by 0.4 eV, and formation energies in both HSE06 and r²SCAN by 0.2, apart from two sites in Si₃N₄. Where we compared them, HSE06's gaps of such cells lay from about 1.5 eV under measured ones (SiO₂ and AlN) to about 1 over (Nb₂O₅), so whether a level near an edge is in a real film's gap isn't settled.", "check_against_measurements": "In HSE06, eleven vertical levels in amorphous oxides were 0.9 eV from measured absorption, photoemission and detrapping energies (root mean square), which misses our bar of 0.6, though an absorption also has the attraction that these leave out. The error in a change was 1.2 eV, against 2.1 for predicting none. HSE06's thermodynamic levels in two silicate glasses failed against redox potentials in melts: under 80% of pairs were in order, and changes were worse than predicting none. A melt compensates each charge and these cells don't, and the errors follow the defect's charge, by about 1 eV for each unit.", "definitions": "A level is the Fermi level at which two relaxed charges are equal in energy, whatever barrier lies between them. A vertical level keeps the atoms of its first charge, and has no attraction between electron and hole. Each method's edges are its own highest filled and lowest empty levels of the same cell with nothing added. They can be tail states, and they and the film's own traps can lie on the miscoordinated atoms that a fast quench leaves. U is the level at which a charge gains an electron less that at which it loses one. It is given only at sites where every carrier is on or beside the defect, and the spin on the V changes in both steps with no bond between anions made or broken, so its mean needn't be the difference of the mean levels. A carrier counts as spread if under about half of it lies in a sphere of 15 atoms' volume. So small a cell can't hold a shallow, hydrogen-like state. A state with no unpaired electron is spin-restricted. Each method has its own state of each charge, which is the lowest that it found, except that one with a spread carrier has to be 0.7 eV lower to count, and one with a carrier trapped elsewhere 0.5 eV. Charges that weren't tried can be lower, as the film itself can trap further carriers. A bond is any contact within 0.45 Å of the covalent radii's sum that no third atom bridges at over 80°. Formation energies have the Fermi level at the method's own valence edge, and exchange atoms with bcc V and double hcp La. They leave out what the glass itself gained, where undoing the defect shows a gain. If the V held all the change, its formal valence would be the charge plus 3. An atom's spin or share is that in its Voronoi cell.", "charges_tried": ["+2", "+1", "0", "−1"], "site": "5 of 6", "place_angstrom": [5.24, 2.47, 0.69], "bonds_of_the_La_that_was_there_in_r2scan": "O at 2.25, O at 2.31, O at 2.44, O at 2.54, O at 2.70 Å", "the_host_cells_atoms_by_number_of_bonds_in_r2scan": {"La": {"5": 8, "6": 17, "7": 15, "8": 2}, "O": {"3": 3, "4": 47, "5": 12, "6": 1}}, "structure_before_relaxing_made_from_the_r2scan_host": {"lattice_angstrom": [[12.421, 0.421, 0.186], [0.425, 12.312, 0.241], [0.185, 0.238, 12.143]], "positions_angstrom": {"La1": [4.16, 7.69, 5.84], "La2": [9.65, 11.9, 9.86], "La3": [10.95, 7.91, 4.19], "La4": [7.41, 8.99, 4.88], "La5": [1.46, 9.87, 4.12], "La6": [0.98, 8.54, 7.6], "La7": [1.62, 6.64, 2.17], "La8": [3.49, 9.17, 10.96], "La9": [10.35, 8.55, 9.67], "La10": [2.48, 11.75, 0.96], "La11": [3.89, 10.97, 7.68], "La12": [0.43, 1.17, 6.45], "La13": [2.88, 1.97, 9.9], "La14": [11.09, 0.85, 3.43], "La15": [5.96, 11.67, 10.76], "La16": [8.38, 11.49, 2.75], "La17": [4.83, 6.02, 12.04], "La18": [8.47, 5.75, 6.68], "La19": [6.52, 2.39, 9.13], "La20": [6.88, 8.6, 8.55], "La21": [10.77, 6.17, 0.32], "La22": [4.8, 8.68, 2.32], "La23": [4.47, 5.54, 8.35], "La24": [11.04, 4.44, 4.1], "La25": [4.81, 12.5, 3.65], "La26": [1.34, 4.95, 6.2], "La27": [11.62, 10.38, 1.04], "La28": [1.58, 5.58, 10.2], "La29": [1.01, 11.6, 9.94], "La30": [7.2, 2.44, 3.92], "La31": [7.65, 8.65, 12.23], "La32": [7.83, 6.08, 2.73], "La33": [10.48, 10.85, 6.29], "La34": [9.29, 2.31, 6.63], "La35": [1.57, 3.12, 1.08], "La36": [8.09, 5.39, 10.48], "La37": [11.13, 4.41, 8.86], "La38": [4.08, 2.4, 6.28], "La39": [7.07, 12.0, 6.69], "La40": [11.02, 2.14, 12.18], "La41": [4.62, 4.96, 3.65], "O42": [3.0, 7.71, 3.79], "O43": [6.21, 4.19, 10.94], "O44": [0.93, 1.55, 11.61], "O45": [8.65, 6.51, 12.48], "O46": [6.22, 6.57, 7.38], "O47": [10.91, 5.13, 6.61], "O48": [0.17, 11.58, 5.33], "O49": [8.94, 6.93, 8.77], "O50": [10.26, 6.12, 2.58], "O51": [5.58, 9.43, 6.55], "O52": [8.47, 3.92, 8.38], "O53": [4.4, 3.28, 8.46], "O54": [2.92, 3.92, 11.28], "O55": [3.86, 4.99, 5.91], "O56": [12.84, 6.0, 4.26], "O57": [6.54, 7.21, 10.6], "O58": [2.16, 9.82, 9.03], "O59": [6.74, 2.1, 6.32], "O60": [6.37, 0.97, 2.03], "O61": [1.81, 2.81, 5.64], "O62": [5.86, 7.16, 4.21], "O63": [1.36, 10.24, 11.85], "O64": [5.23, 9.75, 0.22], "O65": [5.13, 9.86, 9.39], "O66": [8.86, 0.67, 4.42], "O67": [4.46, 12.48, 5.9], "O68": [12.52, 8.84, 2.68], "O69": [11.47, 10.37, 8.65], "O70": [3.43, 11.86, 10.85], "O71": [0.65, 5.27, 0.39], "O72": [5.96, 6.87, 1.39], "O73": [3.56, 6.82, 10.21], "O74": [2.58, 9.47, 6.21], "O75": [9.76, 10.01, 4.17], "O76": [1.96, 0.55, 8.1], "O77": [4.83, 2.62, 4.08], "O78": [1.05, 4.01, 8.54], "O79": [11.15, 2.11, 8.19], "O80": [6.52, 4.14, 2.39], "O81": [6.75, 11.35, 4.43], "O82": [8.04, 13.15, 10.68], "O83": [10.39, 4.28, 11.19], "O84": [0.61, 11.32, 2.32], "O85": [4.95, 1.61, 10.93], "O86": [12.11, 9.07, 5.85], "O87": [11.63, 2.87, 2.13], "O88": [8.2, 9.97, 10.22], "O89": [8.64, 4.17, 4.69], "O90": [7.45, 9.22, 2.36], "O91": [10.29, 12.47, 1.75], "O92": [10.29, 8.6, -0.15], "O93": [3.28, 4.7, 1.86], "O94": [2.38, 6.64, 7.57], "O95": [11.16, 2.42, 5.19], "O96": [3.21, 1.4, 1.52], "O97": [11.44, 12.35, 11.29], "O98": [5.79, 12.6, 8.54], "O99": [9.22, 12.53, 7.67], "O100": [3.27, 7.61, 0.82], "O101": [3.46, 10.71, 2.91], "O102": [8.82, 7.14, 4.86], "O103": [11.84, 6.82, 9.96], "O104": [8.43, 9.8, 6.94], "V105": [5.24, 2.47, 0.69]}}, "gap_in_hse06_ev": 4.7, "gap_in_r2scan_ev": 3.69, "levels": [{"charges": "+2/+1", "above_valence_edge_in_hse06_ev": 2.58, "below_conduction_edge_in_hse06_ev": 2.12, "above_valence_edge_in_r2scan_ev": 2.2}, {"charges": "+1/0", "above_valence_edge_in_hse06_ev": 3.23, "below_conduction_edge_in_hse06_ev": 1.47, "above_valence_edge_in_r2scan_ev": 2.72}, {"charges": "0/−1", "above_valence_edge_in_hse06_ev": 4.59, "below_conduction_edge_in_hse06_ev": 0.11, "above_valence_edge_in_r2scan_ev": 3.36}], "vertical_levels": [{"from_charge": "+2", "to_charge": "+1", "above_valence_edge_in_hse06_ev": 3.99, "below_conduction_edge_in_hse06_ev": 0.71}, {"from_charge": "+1", "to_charge": "+2", "above_valence_edge_in_hse06_ev": 1.18, "below_conduction_edge_in_hse06_ev": 3.52}, {"from_charge": "+1", "to_charge": "0", "above_valence_edge_in_hse06_ev": 4.58, "below_conduction_edge_in_hse06_ev": 0.12}, {"from_charge": "0", "to_charge": "+1", "above_valence_edge_in_hse06_ev": 1.8, "below_conduction_edge_in_hse06_ev": 2.89}, {"from_charge": "−1", "to_charge": "0", "above_valence_edge_in_hse06_ev": 2.07, "below_conduction_edge_in_hse06_ev": 2.63}], "u_by_charge_in_hse06_ev": {"+1": 0.65, "0": 1.36}, "states_in_hse06": [{"charge": "+2", "unpaired_electrons": 0, "lowest_of_the_charges_tried_at_fermi_levels": "below 2.58 eV", "formation_energy_in_r2scan_ev": -2.56, "correction_included_in_hse06_ev": 0.03, "bonds_of_the_added_V": "O at 1.69, O at 1.71, O at 1.71, O at 1.72 Å", "other_minima": [{"uncorrected_energy_over_this_in_hse06_ev": 0.14, "unpaired_electrons": 0}], "unpaired_electrons_tried_in_either_method": [0], "starts": {"HSE06": 2, "r²SCAN": 13}, "largest_force_ev_per_angstrom": 0.017, "relaxed_positions_of_atoms_that_moved_over_0.15_angstrom": {"La2": [9.64, 11.82, 10.02], "La8": [3.39, 9.06, 10.9], "La12": [0.74, 1.05, 6.24], "La15": [5.86, 11.48, 10.64], "La17": [4.65, 5.71, 12.13], "La18": [8.6, 5.68, 6.74], "La19": [6.7, 2.38, 8.76], "La20": [6.91, 8.74, 8.3], "La21": [10.75, 6.28, 0.43], "La22": [4.72, 8.59, 2.2], "La25": [4.51, 12.66, 3.68], "La29": [1.01, 11.85, 9.95], "La31": [7.76, 8.85, 12.3], "La32": [7.71, 6.26, 2.67], "La34": [9.51, 2.19, 6.57], "La36": [8.31, 5.13, 10.46], "La37": [11.38, 4.02, 8.8], "O43": [8.48, 2.2, 11.16], "O44": [0.87, 1.56, 11.43], "O45": [8.66, 6.64, 12.18], "O46": [6.18, 6.76, 7.29], "O47": [10.99, 5.09, 6.77], "O49": [8.77, 6.9, 8.89], "O51": [5.65, 9.68, 6.39], "O52": [8.62, 3.84, 8.33], "O53": [4.54, 3.19, 8.47], "O56": [12.71, 6.06, 4.31], "O57": [6.08, 4.97, 10.27], "O58": [2.12, 10.05, 8.99], "O60": [7.02, 1.47, 1.56], "O61": [1.79, 2.99, 5.7], "O62": [5.84, 7.3, 4.05], "O64": [5.16, 9.61, 0.04], "O65": [5.05, 9.7, 9.3], "O66": [9.06, 0.54, 4.86], "O67": [3.66, 12.63, 5.77], "O69": [11.12, 10.44, 8.71], "O70": [3.64, 12.12, 10.92], "O72": [6.01, 6.89, 1.1], "O76": [2.03, 0.73, 8.2], "O78": [1.19, 4.08, 8.61], "O79": [11.41, 1.82, 8.1], "O80": [6.61, 4.4, 2.91], "O81": [6.77, 12.11, 4.26], "O82": [8.0, 12.01, 12.15], "O83": [10.65, 4.48, 11.08], "O85": [5.85, 1.58, 11.11], "O88": [8.09, 9.89, 10.14], "O89": [8.84, 3.92, 4.99], "O92": [10.19, 8.72, -0.11], "O93": [3.1, 4.74, 1.95], "O94": [2.49, 6.79, 7.52], "O95": [11.39, 2.4, 5.15], "O96": [2.71, 1.29, 1.81], "O99": [8.76, 12.92, 8.28], "O103": [12.31, 7.51, 9.6], "O104": [8.41, 9.96, 6.89], "V105": [7.08, 1.15, -0.1]}}, {"charge": "+1", "unpaired_electrons": 1, "carriers": "on or beside the defect", "lowest_of_the_charges_tried_at_fermi_levels": "above 2.58 eV and below 3.23 eV", "formation_energy_in_r2scan_ev": -0.36, "correction_included_in_hse06_ev": -0.04, "bonds_of_the_added_V": "O at 1.74, O at 1.78, O at 1.82, O at 1.83 Å", "atoms_with_most_spin": [{"atom": "V105", "spin": 0.92}], "other_minima": [{"uncorrected_energy_over_this_in_hse06_ev": 0.44, "unpaired_electrons": 1}], "unpaired_electrons_tried_in_either_method": [1], "starts": {"HSE06": 3, "r²SCAN": 20}, "largest_force_ev_per_angstrom": 0.013, "relaxed_positions_of_atoms_that_moved_over_0.15_angstrom": {"La2": [9.6, 11.83, 10.09], "La12": [0.76, 1.07, 6.26], "La13": [3.2, 2.01, 10.01], "La15": [5.92, 11.46, 10.66], "La17": [4.62, 5.73, 12.13], "La19": [6.74, 2.36, 8.79], "La20": [6.91, 8.73, 8.29], "La21": [10.75, 6.31, 0.44], "La22": [4.71, 8.58, 2.2], "La25": [4.56, 12.65, 3.67], "La26": [1.35, 5.11, 6.23], "La29": [1.05, 11.95, 9.98], "La31": [7.73, 8.82, 12.27], "La32": [7.71, 6.28, 2.69], "La34": [9.52, 2.2, 6.59], "La36": [8.3, 5.08, 10.48], "La37": [11.34, 4.07, 8.76], "O43": [8.4, 2.35, 11.13], "O45": [8.65, 6.62, 12.2], "O46": [6.18, 6.75, 7.29], "O49": [8.78, 6.88, 8.89], "O51": [5.65, 9.67, 6.4], "O52": [8.63, 3.86, 8.32], "O53": [4.57, 3.21, 8.47], "O56": [12.7, 6.07, 4.29], "O57": [6.06, 5.04, 10.29], "O58": [2.1, 10.12, 8.98], "O60": [6.94, 1.37, 1.67], "O61": [1.81, 3.0, 5.69], "O62": [5.83, 7.32, 4.05], "O64": [5.18, 9.55, 0.04], "O65": [5.05, 9.67, 9.29], "O66": [9.06, 0.58, 4.91], "O67": [3.69, 12.64, 5.76], "O69": [11.08, 10.44, 8.69], "O70": [3.65, 12.02, 10.96], "O72": [5.98, 6.86, 1.12], "O76": [2.12, 0.82, 8.23], "O78": [1.1, 4.22, 8.5], "O79": [11.45, 1.86, 8.11], "O80": [6.62, 4.4, 2.94], "O81": [6.78, 11.91, 4.26], "O82": [7.97, 12.0, 12.14], "O83": [10.69, 4.53, 11.07], "O85": [5.75, 1.56, 10.93], "O88": [8.08, 9.86, 10.12], "O89": [8.85, 3.92, 4.98], "O92": [10.17, 8.74, -0.12], "O93": [3.09, 4.73, 1.95], "O94": [2.5, 6.83, 7.49], "O95": [11.41, 2.41, 5.16], "O96": [2.75, 1.3, 1.79], "O99": [8.78, 12.92, 8.3], "O103": [12.34, 7.59, 9.64], "O104": [8.41, 9.96, 6.88], "V105": [6.98, 1.24, -0.07]}}, {"charge": "0", "unpaired_electrons": 2, "carriers": "on or beside the defect", "lowest_of_the_charges_tried_at_fermi_levels": "above 3.23 eV and below 4.59 eV", "formation_energy_in_r2scan_ev": 2.36, "bonds_of_the_added_V": "O at 1.86, O at 1.89, O at 1.92, O at 1.97 Å", "atoms_with_most_spin": [{"atom": "V105", "spin": 1.79}], "other_minima": [{"uncorrected_energy_over_this_in_hse06_ev": 1.21, "unpaired_electrons": 2}], "unpaired_electrons_tried_in_either_method": [0, 2], "starts": {"HSE06": 3, "r²SCAN": 23}, "largest_force_ev_per_angstrom": 0.022, "relaxed_positions_of_atoms_that_moved_over_0.15_angstrom": {"La2": [9.58, 11.78, 10.14], "La12": [0.77, 1.07, 6.27], "La13": [3.27, 1.99, 10.04], "La15": [5.95, 11.48, 10.68], "La16": [8.33, 11.47, 2.53], "La17": [4.61, 5.75, 12.12], "La19": [6.73, 2.36, 8.8], "La20": [6.89, 8.71, 8.3], "La21": [10.76, 6.36, 0.45], "La22": [4.71, 8.59, 2.21], "La25": [4.67, 12.66, 3.62], "La26": [1.36, 5.12, 6.23], "La29": [1.06, 12.0, 10.0], "La31": [7.72, 8.82, 12.25], "La32": [7.72, 6.32, 2.69], "La34": [9.53, 2.19, 6.62], "La36": [8.31, 5.03, 10.54], "La37": [11.35, 4.1, 8.76], "La39": [7.2, 12.06, 6.64], "La40": [10.84, 2.24, 12.22], "O43": [8.45, 2.55, 11.35], "O45": [8.67, 6.62, 12.22], "O46": [6.17, 6.71, 7.3], "O49": [8.79, 6.87, 8.88], "O51": [5.63, 9.61, 6.44], "O52": [8.65, 3.85, 8.34], "O53": [4.58, 3.22, 8.46], "O57": [6.06, 5.07, 10.29], "O58": [2.1, 10.15, 8.99], "O60": [6.76, 1.22, 1.89], "O61": [1.81, 2.99, 5.69], "O62": [5.81, 7.32, 4.05], "O64": [5.2, 9.55, 0.05], "O65": [5.04, 9.67, 9.3], "O66": [9.05, 0.58, 4.97], "O67": [3.77, 12.63, 5.73], "O68": [12.37, 8.76, 2.59], "O69": [11.07, 10.4, 8.68], "O70": [3.66, 12.0, 10.99], "O72": [5.97, 6.84, 1.12], "O76": [2.15, 0.83, 8.23], "O78": [1.1, 4.26, 8.49], "O79": [11.49, 1.87, 8.12], "O80": [6.65, 4.42, 2.95], "O81": [6.78, 11.64, 4.32], "O82": [8.0, 11.93, 12.12], "O83": [10.74, 4.62, 11.05], "O85": [5.71, 1.56, 10.86], "O88": [8.09, 9.82, 10.1], "O89": [8.87, 3.91, 5.0], "O92": [10.17, 8.77, -0.14], "O93": [3.1, 4.74, 1.95], "O94": [2.5, 6.84, 7.49], "O95": [11.42, 2.4, 5.18], "O96": [2.77, 1.31, 1.8], "O99": [8.77, 12.93, 8.38], "O103": [12.36, 7.61, 9.66], "O104": [8.4, 9.96, 6.89], "V105": [6.95, 1.28, 0.01]}}, {"charge": "−1", "unpaired_electrons": 3, "carriers": "on or beside the defect", "lowest_of_the_charges_tried_at_fermi_levels": "above 4.59 eV", "formation_energy_in_r2scan_ev": 5.71, "correction_included_in_hse06_ev": 0.16, "bonds_of_the_added_V": "O at 1.89, O at 1.95, O at 1.95, La at 4.03 Å", "atoms_with_most_spin": [{"atom": "V105", "spin": 2.65}], "other_minima": [{"uncorrected_energy_over_this_in_hse06_ev": -0.35, "unpaired_electrons": 3, "carriers": "some trapped elsewhere in the film"}, {"uncorrected_energy_over_this_in_hse06_ev": 0.19, "unpaired_electrons": 3}], "unpaired_electrons_tried_in_either_method": [1, 3], "starts": {"HSE06": 3, "r²SCAN": 19}, "largest_force_ev_per_angstrom": 0.014, "relaxed_positions_of_atoms_that_moved_over_0.15_angstrom": {"La17": [4.74, 5.82, 12.09], "La32": [7.8, 6.28, 2.71], "La36": [8.03, 5.53, 10.38], "O43": [6.0, 4.57, 10.25], "O57": [6.59, 7.38, 10.54], "O80": [6.64, 4.38, 2.79], "O82": [8.03, 13.14, 10.52], "O85": [5.05, 1.72, 10.99], "O89": [8.76, 4.06, 4.89], "O92": [10.44, 8.58, -0.1], "O93": [3.14, 4.77, 1.9], "O103": [11.75, 6.73, 10.04], "V105": [5.05, 1.65, 0.72]}}]}